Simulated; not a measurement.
{"formula": "Ba2Au4GaSn3", "space_group": "P-4m2", "property": "Bader charges", "method": {"name": "r²SCAN, with Bader's analysis of the density", "program": "our DFT code", "known_error": "In our tests on over 100 crystals, our DFT code's and VASP's mean charges of an element differed by 0.01 e in the median, and by about 0.3 e at most, in perchlorates, where our DFT code's match a calculation with all the electrons."}, "notes": ["Sites are numbered by element in the order of the structure's list, and are given only where an element's atoms differ by 0.05 e or more.", "A Bader charge is not an oxidation state: in a salt it's usually smaller, and in an alloy it also counts how the atoms share the space.", "Our own script averages the atoms' charges, and gives any maximum of the density on a bond between two like atoms of a non-metal or metalloid to those atoms.", "Electrons between the atoms, as in an electride, count as an atom's unless the density has a maximum there.", "The values leave out spin–orbit coupling."], "values": {"mean_charges_e": {"Ba": 1.31, "Au": -0.97, "Ga": 0.27, "Sn": 0.33}, "charges_of_unlike_sites_e": {"Au1": -0.83, "Au2": -0.84, "Au3": -1.11}, "mean_basin_volumes_Å3": {"Ba": 26.8, "Au": 27.8, "Ga": 19.5, "Sn": 23.8}}, "structure": {"cell": {"a": 4.806, "c": 11.062}, "sites": [["Ba", "2g", 0, 0.5, 0.2486], ["Au", "1a", 0, 0, 0], ["Au", "1b", 0.5, 0.5, 0], ["Au", "2g", 0, 0.5, 0.6214], ["Ga", "1c", 0.5, 0.5, 0.5], ["Sn", "1d", 0, 0, 0.5], ["Sn", "2g", 0, 0.5, 0.8717]], "relaxed_in": "r²SCAN", "starting_structure": "a calculated one from the Alexandria database"}, "ground_state": {"method": "r²SCAN", "program": "our DFT code", "energy_above_hull_meV_per_atom": 4, "magnetic_order": "none"}, "run_times": {"this_property": ["Our DFT code, r²SCAN single point with Bader charges (10 atoms, 384 k-points): 42 s on 4 vCPUs (AMD EPYC)."]}}